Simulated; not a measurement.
{"formula": "BaTiOF4", "space_group": "Pbcm", "property": "Seebeck coefficient against doping and temperature", "of": {"carriers": "electrons"}, "method": {"name": "Boltzmann equation at a constant relaxation time, on HSE06's bands with spin–orbit coupling, as our own script fitted them to its levels and r²SCAN's", "program": "The DFT code and BoltzTraP2 26.3.1", "known_error": "In our only tests with gaps over 1 eV in r²SCAN, on three oxides and TiCoSb, whose gaps reach 2.2 eV, it fell short of all 14 measured coefficients, typically by a third. Our checks add no k-points between the lines that a note describes, so a value can occasionally be off by several times what they show, above all where many bands cross near an edge, as in a supercell."}, "notes": ["Each mass is that of one parabolic band with as many electrons and the same conductivity or Seebeck coefficient.", "While one sign of carrier conducts, the coefficient depends on how the relaxation time changes with energy, and not on its length. The second set of values has scattering in proportion to the density of states, which in doped crystals missed measurements by more, nearly always falling short, and sometimes had the wrong sign.", "The highest power factor is sought among the dopings of 10¹⁷ to 10²¹ per cm³ that give the coefficient the carriers' own sign, and leave the Fermi level within 0.5 eV of the gap.", "Doping only moves the Fermi level in the static crystal's bands, which is crude at 10²¹ per cm³. Phonon drag and polarons are left out, and whether the crystal can be so doped or so heated isn't calculated.", "The remaining notes are on the crystal's structure and ground state.", "In a wide-gap oxide of Ti, V, Nb, Ta, Mo or W, the gap in r²SCAN is typically 0 to 15% below the measured edge of absorption, by our tests."], "caution": "Some of these results are doubtful; see the notes after them.", "structure": {"cell": {"a": 5.152, "b": 13.741, "c": 5.532}, "sites": [["Ba", "4d", 0.2415, 0.0932, 0.25], ["Ti", "4d", 0.186, 0.8232, 0.25], ["O", "4c", 0.9533, 0.25, 0], ["F", "4d", 0.1023, 0.4134, 0.25], ["F", "4d", 0.4905, 0.2647, 0.25], ["F", "8e", 0.3188, 0.5816, 0.5126]], "relaxed_in": "r²SCAN", "starting_structure": "a measured one from the Crystallography Open Database"}, "values": {"net_doping_per_cm3": [1e+18, 1e+19, 1e+20, 1e+21], "seebeck_coefficient_microvolt_per_K": {"300 K": [-752, -554, -355, -149], "600 K": [-777, -579, -380, -174], "900 K": [-789, -591, -392, -187]}, "seebeck_coefficient_with_scattering_by_density_of_states_microvolt_per_K": {"300 K": [-780, -581, -382, -175], "600 K": [-794, -595, -396, -188], "900 K": [-797, -599, -400, -193]}, "seebeck_coefficient_by_axis_microvolt_per_K": {"a": {"300 K": [null, null, null, null], "600 K": [null, null, null, null], "900 K": [null, null, null, null]}, "b": {"300 K": [null, null, null, null], "600 K": [null, null, null, null], "900 K": [null, null, null, null]}, "c": {"300 K": [-753, -555, -356, -150], "600 K": [-778, -579, -380, -174], "900 K": [-789, -591, -392, -187]}}, "conductivity_over_relaxation_time_1e18_per_ohm_m_s": {"300 K": [0.0057, 0.057, 0.57, 5.5], "600 K": [0.0048, 0.048, 0.48, 4.5], "900 K": [0.0039, 0.039, 0.39, 3.6]}, "conductivity_over_relaxation_time_by_axis_1e18_per_ohm_m_s": {"a": {"300 K": [null, null, null, null], "600 K": [null, null, null, null], "900 K": [null, null, null, null]}, "b": {"300 K": [null, null, null, null], "600 K": [null, null, null, null], "900 K": [null, null, null, null]}, "c": {"300 K": [0.017, 0.17, 1.7, 16], "600 K": [0.014, 0.14, 1.4, 13], "900 K": [0.012, 0.12, 1.1, 11]}}, "fermi_level_above_the_conduction_band_bottom_eV": {"300 K": [-0.18, -0.12, -0.06, 0.01], "600 K": [-0.39, -0.27, -0.15, -0.02], "900 K": [-0.62, -0.44, -0.26, -0.06]}, "conductivity_mass_in_electron_masses": {"300 K": [4.9, 4.9, 4.9, 5.2], "600 K": [5.9, 5.9, 5.9, 6.3], "900 K": [7.3, 7.3, 7.3, 7.8]}, "seebeck_mass_in_electron_masses": {"300 K": [7.4, 7.4, 7.3, 6.0], "600 K": [4.5, 4.5, 4.4, 3.8], "900 K": [3.3, 3.3, 3.3, 2.9]}, "highest_power_factor_over_relaxation_time_1e10_W_per_m_K2_s": {"300 K": 13, "600 K": 14, "900 K": 13}, "doping_at_that_power_factor_per_cm3": {"300 K": 6e+20, "600 K": 8e+20, "900 K": 9e+20}, "seebeck_coefficient_at_that_power_factor_microvolt_per_K": {"300 K": -192, "600 K": -196, "900 K": -201}, "gap_of_these_bands_eV": 5.19}, "ground_state": {"method": "r²SCAN", "program": "dft", "energy_above_hull_meV_per_atom": 0, "magnetic_order": "none"}, "notes_on_the_results": {"notes": ["The bands are r²SCAN's, corrected by a fit to HSE06's own levels at 36 k-points. Near the edges the fit misses a point that is left out of it by about 1 meV, on average.", "The bands have a gap of 5.19 eV, against a gap of 3.93 eV in r²SCAN with spin–orbit coupling.", "The sums count the calculated bands' states within 1.2 eV of the band edges, with BoltzTraP2's limit on the Fermi function's argument (fd._FD_XMAX) set to 60. For the second set, our script finds the mean squared velocity at each energy in bins of 0.005 meV, on up to eight randomly shifted k-meshes.", "BoltzTraP2 interpolated the bands from 333 k-points that symmetry leaves distinct, and misses further points near the edges by about 1 meV. The crystal's lattice planes lie up to 13.7 Å apart, so each k-point near a band edge was put on a line of 16 across the zone, at right angles to those planes. As a check, the sums were repeated with lines of half as many, and with a Fourier series that is smoother from one line to the next, each time with other random shifts. That changes the given tables of Seebeck coefficients and conductivities by 5% or less, with a coefficient's size taken as at least 86 μV/K and at most 500. Any that it changes by over 5%, or doesn't give, is null, as is an axis's coefficient wherever its conductivity is. So is any mass or power factor that rests on one, or itself changes by over 10%, or whose best doping isn't settled. The values along an axis are null wherever it conducts under 2% as well as the best, since the fit's errors of a few meV can exceed the bands' own dispersion along it.", "The values without an axis are for grains of all orientations side by side. It can conduct under 5% as well along a and along b as it does at best, so the coefficient there is of little use."]}, "run_times": {"this_property": ["r²SCAN+SOC single point with band energies, 4 runs (28 atoms, 24 k-points): from 21 s (bands at 6 k-points) to 48 s (bands at 35 k-points) on 16 vCPUs (AMD EPYC), summing to 2.3 min.", "Gaussian-process model of a hybrid's correction to the bands, 3 runs: 1 to 2 s each on 4 vCPUs (AMD EPYC), summing to 4 s.", "HSE06+SOC single point with band energies, 5 runs (28 atoms, 12 k-points, bands at 6 k-points, light settings): 76 to 92 s each on 32 vCPUs (AMD EPYC), summing to 6.9 min.", "r²SCAN+SOC single point with band energies, 4 runs (28 atoms, 24 k-points): from 53 s to 2.7 min (both of those: bands at 66 k-points) on 16 vCPUs (Intel Xeon), summing to 6.2 min.", "BoltzTraP2, band interpolation and Boltzmann transport, 3 runs (28 atoms, 18 bands): from 20 s (185 irreducible k-points) to 25 s (333 irreducible k-points) on 4 vCPUs (Intel Xeon), summing to 69 s.", "Together these used 6.0 vCPU-hours."]}}